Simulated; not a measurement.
{"formula": "Ta2MnCo", "space_group": "Fm-3m", "property": "relaxed structure and formation energy", "method": {"name": "r²SCAN", "program": "our DFT code", "known_error": "On magnetic metals in our tests, it missed measured formation enthalpies by 0.08 eV per atom and volumes by 2% on average. Its competing phases and elements may have used any of our builds. Put on one zero, their energies agreed within 0.13 meV per atom in nine of ten, but about one magnetic run in fifty ended in another state."}, "notes": ["A learned potential took the relaxation's first steps, and DFT finished it. No distortion of lower symmetry was looked for, except any that an order of spins or orbitals brings, so the crystal may be unstable against one.", "The values with spin–orbit coupling rest on a further run, with no atom moved and the spins started along c. All the others leave it out. In our tests on six compounds, our DFT code and VASP differed by 0.01 eV per atom on average in the coupling's effect on the formation energy.", "The hull is built from a list of measured and predicted phases of these elements, in the same method. Most of those were relaxed by a learned potential and then loosely by DFT, which in a few left the potential's cell as it was.", "In our tests the cohesive energies of 22 transition metals missed by 0.4 eV per atom on average, and a compound carries its elements' errors in proportion.", "The states at the Fermi level are averaged over about 0.1 eV.", "The formation energy is relative to bcc Ta, antiferromagnetic δ-Mn (lower in r²SCAN than its usual form) and ferromagnetic fcc Co (lower in r²SCAN than its usual form).", "Our list of phases has no other structure of this formula, so none was compared.", "r²SCAN puts the magnetic metals Cr, Fe and Co too low in energy beside many of their compounds, so one that has been made can seem unstable, most of all where that element is among its competing phases. In our tests, the formation energies of CoSb, Co₂P, Zr₂Co, HfCo₂, FeGe, FeSi and Cr₃Si lay about 0.1 to 0.2 eV per atom above measured ones, but those of Pt's alloys with Cr or Fe (CrPt₃, FePt, FePt₃ and Fe₃Pt) lay about as far below.", "r²SCAN can give a metal moments that are too large, or that the real one lacks, and can choose the wrong order."], "structure": {"cell": {"a": 6.116}, "sites": [["Ta", "8c", 0.25, 0.25, 0.25], ["Mn", "4a", 0, 0, 0], ["Co", "4b", 0.5, 0.5, 0.5]], "relaxed_in": "r²SCAN", "before_relaxation": {"source": "a calculated one from the Alexandria database", "space_group": "Fm-3m", "cell": {"a": 6.138}, "sites": [["Ta", "8c", 0.25, 0.25, 0.25], ["Mn", "4a", 0, 0, 0], ["Co", "4b", 0.5, 0.5, 0.5]]}}, "values": {"formation_energy_eV_per_atom": -0.143, "energy_above_hull_meV_per_atom": 46, "cohesive_energy_eV_per_atom": 6.11, "band_gap_eV": 0.0, "states_at_fermi_level_per_eV_per_atom": 0.31, "unenhanced_sommerfeld_coefficient_mJ_per_K2_per_mol_of_atoms": 0.74, "density_g_per_cm3": 13.82, "volume_Å3_per_atom": 14.3, "magnetic_order": "ferromagnetic", "kind_of_order_is_decided_in_this_method": true, "net_moment_μB_per_formula_unit": 1.73, "formation_energy_with_spin_orbit_eV_per_atom": -0.154, "band_gap_with_spin_orbit_eV": 0.0, "states_at_fermi_level_with_spin_orbit_per_eV_per_atom": 0.32, "dimensions_of_bonding": 3, "is_polar": false, "nearest_neighbours_Å": {"Ta–Co": 2.65, "Ta–Mn": 2.65}, "neighbours": {"Ta": "4 Co at 2.65 Å, 4 Mn at 2.65 Å and 6 Ta at 3.06 Å", "Mn": "8 Ta at 2.65 Å and 6 Co at 3.06 Å", "Co": "8 Ta at 2.65 Å and 6 Mn at 3.06 Å"}, "lowest_mixture_of_other_formulas": [{"formula": "Ta2Co", "space_group": "I4/mcm", "share_of_atoms": 0.375, "formation_energy_eV_per_atom": -0.18, "structure_is_from": "the Materials Project"}, {"formula": "TaMn", "space_group": "Pm-3m", "share_of_atoms": 0.375, "formation_energy_eV_per_atom": -0.131, "structure_is_by_analogy": true}, {"formula": "TaMnCo2", "space_group": "Fm-3m", "share_of_atoms": 0.25, "formation_energy_eV_per_atom": -0.286, "structure_is_from": "our own calculations"}], "energy_above_that_mixture_meV_per_atom": 46}, "run_times": {"relaxation_and_ground_state": ["The learned potential PET-OMat, first guess at the structure, which DFT may not use (4 atoms): 9 s on 4 vCPUs (AMD EPYC).", "Our DFT code, r²SCAN single point, 12 runs: from 4 s (4 atoms, 9×9×9 k-mesh, light settings) to 26 s (8 atoms, 432 k-points, spin-polarised, light settings) on 4 vCPUs (Intel Xeon), summing to 2.4 min.", "Our DFT code, r²SCAN single point, 4 runs (spin-polarised): from 7 s (16 atoms, 256 k-points, light settings) to 1.7 min (16 atoms, 1,024 k-points) on 16 vCPUs, summing to 2.1 min.", "Our DFT code, r²SCAN relaxation (4 atoms, 9×9×9 k-mesh, spin-polarised, 5 steps): 11 s on 4 vCPUs (Intel Xeon).", "Our DFT code, r²SCAN relaxation, 2 runs (4 atoms, spin-polarised, 4 steps): 10 s (16×16×16 k-mesh) and 11 s (15×15×15 k-mesh) on 16 vCPUs (Intel Xeon).", "Our DFT code, r²SCAN single point with band energies (4 atoms, 16×16×16 k-mesh, bands at 132 k-points, spin-polarised): 18 s on 4 vCPUs (Intel Xeon).", "Our DFT code, r²SCAN single point with density of states (4 atoms, 13×13×13 k-mesh, spin-polarised): 12 s on 4 vCPUs (Intel Xeon).", "Our DFT code, r²SCAN+SOC single point with density of states (4 atoms, 13×13×13 k-mesh): 15 s on 16 vCPUs (AMD EPYC).", "Together these used 57 vCPU-minutes."]}}